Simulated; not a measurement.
{"formula": "SrIrVO6", "space_group": "C2", "property": "effective masses", "method": {"name": "r²SCAN without spin–orbit coupling or phonons, as the bare bands' conductivity masses, averaged over each edge's carriers at 300 K", "program": "The DFT code and BoltzTraP2 26.3.1"}, "notes": ["A carrier's mass is the harmonic mean over directions.", "The distance to the next band is the least at one k-point, among the states within 0.1 eV of the edge.", "Spin–orbit coupling on its heavy atoms can change the masses markedly.", "The moments are held in their order, which a real crystal may have lost at 300 K. Another order, even of nearly the same energy, can halve or double a heavy mass.", "Values are capped at 50 mₑ. A heavier mass is only rough, and the interpolation's noise can make it far too light.", "The remaining notes are on the crystal's structure and ground state.", "With spin–orbit coupling a gap in r²SCAN is usually too narrow, so it needn't be nearer the real one than the gap without.", "The magnetic orders were compared without spin–orbit coupling, which is strong on Ir, and can change which is lowest.", "r²SCAN can choose the wrong magnetic order, or give one to a crystal that really has none."], "caution": "Some of these results are doubtful; see the notes after them.", "values": {"electron_mass_mₑ": 19, "electron_masses_by_direction_mₑ": {"at 2° from c": 10, "along b": 24, "at 2° from the normal to the bc plane": 48}, "electron_density_of_states_mass_mₑ": 17, "effective_density_of_conduction_states_at_300_K_per_cm3": 1.8e+21, "distance_to_the_next_conduction_band_of_its_spin_eV": 0.01, "hole_mass_mₑ": 15, "hole_masses_by_direction_mₑ": {"at 16° from c": 8.0, "along b": 18, "at 16° from the normal to the bc plane": "over 50"}, "hole_density_of_states_mass_mₑ": 14, "effective_density_of_valence_states_at_300_K_per_cm3": 1.3e+21, "distance_to_the_next_valence_band_of_its_spin_eV": 0.01}, "structure": {"cell": {"a": 11.584, "b": 8.758, "c": 5.18, "beta": 114.58}, "sites": [["Sr", "2a", 0, 0, 0], ["Sr", "2b", 0, 0.4171, 0.5], ["Ir", "4c", 0.2466, 0.7893, 0.7307], ["V", "4c", 0.2274, 0.6322, 0.2111], ["O", "4c", 0.1475, 0.7795, 0.2961], ["O", "4c", 0.1479, 0.2468, 0.8754], ["O", "4c", 0.1501, 0.1616, 0.3927], ["O", "4c", 0.1503, 0.6294, 0.8235], ["O", "4c", 0.1521, 0.471, 0.2846], ["O", "4c", 0.1519, 0.9497, 0.7791]], "relaxed_in": "r²SCAN", "starting_structure": "a calculated one from the Alexandria database"}, "ground_state": {"method": "r²SCAN", "program": "dft", "energy_above_hull_meV_per_atom": 115, "magnetic_order": "antiferromagnetic"}, "notes_on_the_results": {"notes": ["Holes: 7.98 mₑ at 16° from c, 18.5 along b and 54 at 16° from the normal to the bc plane, with a harmonic mean of 15.2. Their density-of-states mass, with all bands and valleys, is 14.0 mₑ. At the edge's own wavevector, the next band of its spin lies 0.22 eV lower. Among the states within 0.1 eV of the edge, that vertical distance falls to about 0.01 eV.", "The gap of these bands, 0.70 eV, is well under HSE06's, 1.88, so their edges may be other states than the real ones, or have other shapes.", "The magnetic cell is twice as large as the crystal's primitive cell. That folds the bands, so the next band can be the same one, brought from another wavevector.", "A check of the slopes at some points suggests that the interpolation makes the holes about 8% too heavy.", "The remaining notes are on the crystal's structure and ground state.", "The crystal's relaxation began in space group P312 with 9 atoms in the primitive cell, and didn't keep that symmetry.", "The pattern of the opposed spins is in doubt, since the order that was lowest in rougher runs seems to lack a change of structure by which the ground state gained.", "Against the structure on which the magnetic orders were first compared, the lowest one's relaxation strains the crystal by up to 2.0% and shifts atoms by up to 0.38 Å.", "The ground state's band edges weren't searched for again with spin–orbit coupling, so its gap with that may be too wide.", "Without a U, the gap in r²SCAN of a compound with moments on an open d shell can be several times too narrow."], "on_the_method": {"known_error": "We have no test on magnets or on bands as narrow as its electrons' and holes', whose masses depend strongly on the functional, and whose real carriers often hop as small polarons."}}, "run_times": {"this_property": ["r²SCAN single point with band energies, 5 runs (36 atoms, 128 k-points, spin-polarised): from 61 s (bands at 2 k-points) to 8.9 min (bands at 320 k-points) on 16 vCPUs (AMD EPYC), summing to 22 min.", "BoltzTraP2, band interpolation and Boltzmann transport (36 atoms, 20 bands, 243 irreducible k-points): 6 s on 4 vCPUs (AMD EPYC).", "Together these used 5.9 vCPU-hours."]}}